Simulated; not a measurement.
{"formula": "Cu6Sn5", "space_group": "C2/c", "property": "thermal expansion", "method": {"name": "the quasi-harmonic approximation to first order (Grüneisen's relation), by finite displacements in r²SCAN", "program": "The DFT code for the forces and stresses, with our own scripts for the phonons and their sums", "known_error": "In our test of r²SCAN on 24 metals, mostly elements, the mean coefficient near 300 K was typically 10% from the measured one, and nine in ten were within 27%, while along an axis r²SCAN and PBEsol differed by up to 7 × 10⁻⁶/K in seven metals, and by 17 in a layered one."}, "notes": ["The phonons are frozen waves at 2 special wavevectors, in supercells of up to 44 atoms, with the crystal pulled and pushed by up to 0.8%.", "The modes and the stiffness are kept as at 0 K, so above 300 K a real crystal's coefficient usually rises further than these do.", "The full quasi-harmonic approximation, which lets the crystal soften as it swells, is no surer than the first order. Here the full approximation takes each frequency as a straight line in the strain. In our test on seven cubic crystals, a fifth to a third of its rise over the first-order value came from that simplification.", "The listed modes are at the volume of 0 K, and their Grüneisen parameters are for pressure from all sides. A single mode's is less sure than a group's, above all at a low frequency.", "In a metal the axes are much less sure than their mean.", "Left out are defects, melting and other changes of phase, and any anharmonicity beyond the modes' shift with strain.", "A mean coefficient is over the directions, and at one temperature unless a range is named. The bulk moduli are Reuss's bound. Those at 0 and 300 K are the static lattice's at those temperatures' volumes, so they have only the softening that comes from swelling. The modes are grouped by frequency, and their Grüneisen parameters are weighted by heat capacity. Those, the thermal pressures and any compliances are at the volume of 0 K with zero-point motion, and the mean coefficient is the thermal pressure over three times the modulus there.", "Wavevectors q are in the reciprocal axes of the conventional cell.", "The values leave out spin–orbit coupling.", "The remaining notes are on the crystal's structure and ground state.", "r²SCAN puts grey tin, the reference for Sn, about 0.1 eV per atom too far below white tin, the metal (against the real difference in Mehl et al., arXiv:2010.07168). So a metal's formation energy can be about 0.1 eV too high for each Sn atom, as our fit to measured intermetallics also finds, with a wide scatter. That changes its energy above the hull only where elemental Sn is a competing phase."], "structure": {"cell": {"a": 10.985, "b": 7.275, "c": 9.833, "beta": 98.59}, "sites": [["Cu", "4a", 0, 0, 0], ["Cu", "4e", 0, 0.1616, 0.25], ["Cu", "8f", 0.1014, 0.475, 0.2034], ["Cu", "8f", 0.1937, 0.0045, 0.8915], ["Sn", "4e", 0, 0.8012, 0.25], ["Sn", "8f", 0.1081, 0.3373, 0.4707], ["Sn", "8f", 0.2136, 0.1557, 0.143]], "relaxed_in": "r²SCAN", "starting_structure": "a measured one from the Crystallography Open Database"}, "values": {"mean_linear_expansion_at_300_K_1e-6_per_K": 18.1, "expansion_by_axis_at_300_K_1e-6_per_K": {"a": 17.0, "b": 17.1, "c": 21}, "principal_expansions_at_300_K_1e-6_per_K": [16.6, 17.1, 21], "mean_linear_expansion_by_temperature_1e-6_per_K": {"100 K": 14.1, "200 K": 17.4, "300 K": 18.1, "400 K": 18.4, "500 K": 18.6, "700 K": 18.7, "1000 K": null, "1300 K": null}, "mean_linear_expansion_from_300_to_1000_K_1e-6_per_K": null, "fully_quasi_harmonic_expansion_at_300_K_1e-6_per_K": 21, "mean_gruneisen_parameter_at_300_K": 2.17, "mean_frequency_by_third_of_the_modes_cm-1": {"lowest": 72, "middle": 119, "highest": 178}, "gruneisen_parameter_by_third_of_the_modes": {"lowest": 1.9, "middle": 2.3, "highest": 2.4}, "part_of_mean_expansion_by_third_of_the_modes_1e-6_per_K": {"lowest": 5.4, "middle": 6.4, "highest": 6.3}, "thermal_pressure_at_300_K_MPa_per_K": 4.9, "zero_point_swelling_percent_of_volume": 0.51, "volume_at_300_K_Å3_per_atom": 17.97, "density_at_300_K_g_per_cm3": 8.19, "static_bulk_modulus_GPa": 93, "bulk_modulus_at_0_K_GPa": 91, "bulk_modulus_at_300_K_GPa": 86, "heat_capacity_at_constant_pressure_at_300_K_J_per_K_mol_atoms": 25.2, "specific_heat_at_300_K_J_per_g_K": 0.285, "electrons_part_of_heat_capacity_J_per_K_mol_atoms": 0.2, "calculated_wavevectors": [{"at": "q = (0, 0, 1/2)", "percent_of_zone": 50.0, "modes_as_cm-1_and_gruneisen_parameter": [[35, 1.6], [35, 1.6], [37, 1.8], [37, 1.8], [64, 2.1], [64, 2.1], [66, 2.1], [66, 2.1], [69, 1.9], [69, 1.9], [72, 1.7], [72, 1.7], [82, 1.6], [82, 1.6], [86, 1.8], [86, 1.8], [90, 2.1], [90, 2.1], [90, 2.1], [90, 2.1], [93, 2.3], [93, 2.3], [97, 2.2], [97, 2.2], [98, 2.0], [98, 2.0], [103, 2.1], [103, 2.1], [107, 2.5], [107, 2.5], [116, 2.4], [116, 2.4], [117, 2.3], [117, 2.3], [122, 2.4], [122, 2.4], [128, 2.2], [128, 2.2], [137, 2.3], [137, 2.3], [140, 2.3], [140, 2.3], [145, 2.3], [145, 2.3], [147, 2.4], [147, 2.4], [155, 2.3], [155, 2.3], [158, 2.4], [158, 2.4], [166, 2.4], [166, 2.4], [172, 2.39], [172, 2.39], [174, 2.33], [174, 2.33], [182, 2.37], [182, 2.37], [184, 2.38], [184, 2.38], [199, 2.19], [199, 2.19], [208, 2.38], [208, 2.38], [212, 2.43], [212, 2.43]]}, {"at": "q = (1/2, 1/2, 1/2)", "percent_of_zone": 50.0, "modes_as_cm-1_and_gruneisen_parameter": [[52, 1.4], [52, 1.5], [55, 1.4], [57, 1.8], [57, 1.6], [58, 2.0], [61, 1.8], [62, 2.1], [68, 2.0], [70, 1.9], [72, 1.7], [74, 1.9], [77, 1.9], [78, 2.2], [83, 1.8], [84, 2.3], [85, 2.5], [86, 2.5], [90, 2.0], [90, 1.9], [94, 2.1], [95, 2.0], [99, 2.1], [99, 2.4], [102, 2.3], [104, 2.4], [106, 2.3], [110, 2.5], [110, 2.2], [112, 2.1], [112, 2.1], [117, 2.3], [120, 2.4], [121, 2.5], [125, 2.4], [125, 2.2], [128, 2.5], [130, 2.3], [130, 2.2], [131, 2.4], [134, 2.4], [138, 2.3], [139, 2.4], [142, 2.4], [145, 2.2], [147, 2.4], [152, 2.3], [153, 2.3], [155, 2.4], [159, 2.4], [161, 2.2], [164, 2.4], [167, 2.5], [167, 2.4], [175, 2.27], [175, 2.3], [179, 2.33], [181, 2.44], [188, 2.31], [191, 2.37], [196, 2.35], [201, 2.34], [202, 2.36], [204, 2.38], [215, 2.44], [218, 2.42]]}]}, "measured": ["The measured bulk modulus is 84.4 GPa, by the pulse-echo method (quoted by Ding et al., Crystals, 2021).", "The measured heat capacity is 25.35 J/(K·mol of atoms), at room temperature (quoted by Siewert et al., NIST's database for solder properties, 2002).", "The measured linear thermal expansion is 16.3 × 10⁻⁶/K, at 293 K, by dilatometry, on a polycrystal (Fields et al., Metal Science of Joining, Proceedings of TMS Symposium, 1991).", "Measured on Cu6Sn5 (phase not stated): density 8.27 g/cm³.", "Measured on Cu6Sn5 (phase not stated): density 8.28 g/cm³ (298 K).", "Measured on Cu6Sn5 (NiAs type, P63/mmc): density 8.28 g/cm³.", "Measured: heat capacity 278.9 J/(mol K) (polycrystal, 295 K, differential scanning calorimetry).", "Measured: linear thermal expansion coefficient 16.3 10⁻⁶/K (η, monoclinic, 298 to 333 K).", "Measured: volume 17.78 Å³/atom (diffraction)."], "ground_state": {"method": "r²SCAN", "program": "dft", "energy_above_hull_meV_per_atom": 19, "magnetic_order": "none"}, "notes_on_the_results": {"notes": ["As a check, a set that samples the zone more coarsely (one special wavevector, in a supercell of 44 atoms) gives a mean coefficient of 18.1 × 10⁻⁶/K and a mean Grüneisen parameter of 2.17. In one direction the two sets' coefficients differ by up to 0.9 × 10⁻⁶/K. Both sets were chosen by the learned potentials PET-OMAD and PET-MAD, which give 17.1 and 19.1 × 10⁻⁶/K for the mean coefficient, on structures that the potentials relaxed and DFT didn't.", "By 1000 K its length in one direction has changed by over 1.7%, beyond which this first-order theory isn't trusted. At face value, and if the crystal stays solid, its mean coefficients in 10⁻⁶/K are 18.8 at 1000 K, 18.9 at 1300 K and an average of 18.6 from 300 to 1000 K, none of which is counted as a result.", "In the coarser set of wavevectors, the Grüneisen parameters of the groups of modes differ by up to 0.04, and their mean frequencies by up to 3%.", "No mode at these wavevectors has a negative Grüneisen parameter.", "In so low a symmetry the expansion's principal directions needn't be the cell's axes. That of the lowest coefficient lies at 18° to a, 90° to b and 80° to c, and that of the highest at 72° to a, 90° to b and 10° to c. At the rate that holds at 300 K, β changes by +0.11° for each 1000 K.", "In DFT the crystal has no imaginary mode at the wavevectors that were calculated for these numbers, near the volume that zero-point motion gives it. The electrons are smeared by 0.25 eV, which can hide an instability that comes from states near the Fermi level. The crystal is stable throughout the zone in the learned potentials PET-OMAD, PET-MAD and PET-OMat, on structures that the potentials relaxed and DFT didn't.", "A separate calculation of its harmonic spectrum, by frozen waves, found no imaginary mode at its own wavevectors."]}, "run_times": {"this_property": ["The learned potential PET-OMAD, relaxation, and quasi-harmonic phonons in supercells (22-atom unit cell): 4.0 min on 16 vCPUs (AMD EPYC).", "The learned potential PET-MAD, relaxation, and quasi-harmonic phonons in supercells (22-atom unit cell): 4.0 min on 16 vCPUs (AMD EPYC).", "The learned potential PET-OMat, relaxation, and quasi-harmonic phonons in supercells (22-atom unit cell): 2.9 min on 16 vCPUs (AMD EPYC).", "r²SCAN single point, 596 runs: from 14 s (22 atoms, 100 k-points) to 4.6 min (44 atoms, 40 k-points) on 16 vCPUs, summing to 15 h.", "Together these used 249 vCPU-hours."]}}